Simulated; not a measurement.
{"formula": "PbPuRuO6", "space_group": "P-31c", "property": "relaxed structure and formation energy", "method": {"name": "r²SCAN", "program": "dft", "known_error": "On compounds of Pa to Cm in our tests, with or without rVV10, it missed over 50 measured formation enthalpies by 0.07 to 0.08 eV per atom and 147 volumes by 2.2% on average."}, "notes": ["A learned potential took the relaxation's first steps, and DFT finished it. No distortion of lower symmetry was looked for, except any that an order of spins or orbitals brings, so the crystal may be unstable against one.", "The values with spin–orbit coupling rest on a further run, with no atom moved and the spins started along c. All the others leave it out. With Pa to Cm we haven't tested the coupling's effect on the formation energy against measurement, and it can differ much between functionals and between programs.", "The hull is built from a list of measured and predicted phases of these elements, in the same method. Most of those were relaxed by a learned potential and then loosely by DFT, which in a few left the potential's cell as it was.", "In our tests the cohesive energies of 22 transition metals missed by 0.4 eV per atom on average, and a compound carries its elements' errors in proportion.", "In our tests the cohesive energies of Th to Cm missed by up to 1 eV per atom.", "Without spin–orbit coupling, which lowers free atoms of Tl, Pb, Bi and Po, the cohesive energy is too high.", "The density takes Pu's mass number as 244.", "Our list of phases has no other structure of this formula, so none was compared.", "A partly filled 5f shell has several states in r²SCAN, and a calculation can end in one that is up to 0.1 eV per atom above the lowest, with another gap and another ranking of the magnetic orders.", "The moments on plutonium are the spins alone, without the orbital moment, which opposes the spin and is usually as large or larger. The real moments on plutonium, and their order, may be quite different, or they may vanish.", "Plutonium has no stable isotope, so this crystal is radioactive.", "With spin–orbit coupling a gap in r²SCAN is usually too narrow, so it needn't be nearer the real one than the gap without.", "The magnetic orders were compared without spin–orbit coupling, which is strong on Ru, and can change which is lowest.", "r²SCAN can choose the wrong magnetic order, or give one to a crystal that really has none."], "values": {"formation_energy_eV_per_atom": -1.86, "energy_above_hull_meV_per_atom": 82, "cohesive_energy_eV_per_atom": 5.13, "band_gap_eV": 0.87, "gap_is_direct": false, "least_direct_gap_eV": 0.92, "density_g_per_cm3": 7.97, "volume_Å3_per_atom": 15.0, "magnetic_order": "antiferromagnetic", "kind_of_order_is_decided_in_this_method": true, "net_moment_μB_per_formula_unit": 0.0, "formation_energy_with_spin_orbit_eV_per_atom": -1.86, "band_gap_with_spin_orbit_eV": 0.73, "dimensions_of_bonding": 3, "is_polar": false, "nearest_neighbours_Å": {"Ru–O": 1.96, "Pu–O": 2.13, "Pb–O": 2.53}, "neighbours": {"Pb": "6 O at 2.53 Å [PbO₆ octahedron]", "Pu": "6 O at 2.13 Å [PuO₆ octahedron, angles 76 to 96°]", "Ru": "6 O at 1.96 Å [RuO₆ octahedron, angles 83 to 93°]", "O": "1 Ru at 1.96 Å, 1 Pu at 2.13 Å and 1 Pb at 2.53 Å"}, "shortest_distances_of_other_pairs_Å": {"Pu–Ru": 3.15}, "lowest_mixture_of_other_formulas": [{"formula": "Pb3Ru4O13", "space_group": "Pmma", "share_of_atoms": 0.556, "formation_energy_eV_per_atom": -1.2, "structure_is_by_analogy": true}, {"formula": "PuO2", "space_group": "Fm-3m", "share_of_atoms": 0.333, "formation_energy_eV_per_atom": -3.581, "structure_is_from": "the Materials Project"}, {"formula": "PbO2", "space_group": "P4_2/mnm", "share_of_atoms": 0.083, "formation_energy_eV_per_atom": -0.964, "structure_is_from": "the Materials Project"}, {"formula": "O2", "space_group": "C2/m", "share_of_atoms": 0.028, "formation_energy_eV_per_atom": -0.028, "structure_is_from": "the Materials Project"}], "energy_above_that_mixture_meV_per_atom": 82}, "structure": {"cell": {"a": 5.451, "c": 10.496}, "sites": [["Pb", "2b", 0, 0, 0], ["Pu", "2c", "1/3", "2/3", 0.25], ["Ru", "2d", "2/3", "1/3", 0.25], ["O", "12i", 0.023, 0.3819, 0.6456]], "relaxed_in": "r²SCAN", "before_relaxation": {"source": "a calculated one from the Alexandria database", "space_group": "P-31c", "cell": {"a": 5.367, "c": 11.038}, "sites": [["Pb", "2b", 0, 0, 0], ["Pu", "2c", "1/3", "2/3", 0.25], ["Ru", "2d", "2/3", "1/3", 0.25], ["O", "12i", 0.0105, 0.3694, 0.6477]]}}, "notes_on_the_results": {"notes": ["Through its 6 O, Pb shares corners with 6 Pu and 6 Ru. Through its 6 O, Pu shares edges with 3 Ru, and corners with 6 Pb. Through its 6 O, Ru shares edges with 3 Pu, and corners with 6 Pb.", "The formation energy is relative to fcc Pb, distorted δ-Pu (not its usual form, antiferromagnetic in r²SCAN, unlike the real metal), hcp Ru and O₂ molecules.", "The band gap is indirect, from A to L. The least direct gap lies at a point near k = (0.65, −0.33, 0.01). r²SCAN puts the filled 5f levels of plutonium too high and the empty ones too low, so the real gap may be much wider than r²SCAN's, as it was by 1.5 to 2 eV in our tests of three dioxides. Here k is in the reciprocal axes of the conventional cell.", "Spin–orbit coupling changes the gap by at most a third, and on average narrows the direct gaps by under a third of the least one, so the bands are taken not to be inverted by it.", "A run with spin–orbit coupling can settle in several states, so it was started both afresh and from the saved density of a run without the coupling. The start from the density gives the values with the coupling, since it ended 175 meV per Pu atom below the fresh start, which had a gap of 0.37 eV. These starts can't rule out a still lower state. Each run that read the density was on the DFT code, and its time includes a repeat of the run that saved it."]}, "run_times": {"relaxation_and_ground_state": ["The learned potential PET-OMat, first guess at the structure, which DFT may not use (18 atoms): 10 s on 4 vCPUs (Intel Xeon).", "r²SCAN single point, 10 runs (18 atoms): from 23 s (48 k-points, light settings) to 3.9 min (48 k-points, spin-polarised) on 4 vCPUs (Intel Xeon), summing to 16 min.", "r²SCAN single point, 24 runs (spin-polarised): from 33 s (18 atoms, 192 k-points) to 14 min (36 atoms, 72 k-points) on 16 vCPUs, summing to 62 min.", "r²SCAN relaxation, 5 runs (spin-polarised): from 83 s (18 atoms, 75 k-points, 7 steps) to 5.0 min (36 atoms, 45 k-points, 7 steps) on 16 vCPUs, summing to 12 min.", "r²SCAN relaxation, 2 runs (36 atoms, spin-polarised): 15 min (45 k-points, 7 steps) and 20 min (72 k-points, 8 steps) on 32 vCPUs (Intel Xeon).", "r²SCAN single point with band energies, 4 runs (18 atoms, 192 k-points, spin-polarised): from 45 s (bands at 40 k-points) to 1.8 min (bands at 69 k-points) on 16 vCPUs, summing to 5.9 min.", "r²SCAN single point with band energies (18 atoms, 48 k-points, bands at 11 k-points, spin-polarised): 3.0 min on 4 vCPUs (Intel Xeon).", "r²SCAN+SOC single point with band energies, 2 runs (18 atoms, 48 k-points): 4.5 min (bands at 11 k-points) and 11 min (with a search for the band edges over many further k-points) on 16 vCPUs (Intel Xeon).", "r²SCAN+SOC single point with band energies, 2 runs (18 atoms, 48 k-points): 12 min (bands at 11 k-points) and 31 min (with a search for the band edges over many further k-points) on 4 vCPUs (Intel Xeon).", "Together these used 48 vCPU-hours."]}}